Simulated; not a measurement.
{"material": "Sr₀.₅Pb₀.₅HfO₃/LaScO₃ on LaScO₃(001)", "family": "junctions of perovskite oxides", "design": {"substrate": "LaScO3", "face": "001", "first": "Sr0.5Pb0.5HfO3", "second": "LaScO3"}, "junction": "Sr₀.₅Pb₀.₅HfO₃/LaScO₃ on LaScO₃(001)", "structure": "perovskite", "substrate": "LaScO₃", "face": "(001)", "method": {"program": "dft", "version": "0.2.0 for most permittivities and relaxations of superlattices", "settings": "PAW at 520 eV. Each layer is relaxed in r²SCAN as a strained bulk crystal. Its band edges are those of a dielectric-dependent hybrid, which is PBE0 with its share of exact exchange set once to the inverse of the layer's electronic permittivity in r²SCAN. r²SCAN adds the shifts from a finer k-mesh and from spin–orbit coupling. The potentials at the atoms of an r²SCAN superlattice line up the two layers, whose middles are held while the interfaces relax, and the barriers are the mean of its two interfaces'."}, "check_against_measurements": {"summary": "The barrier for holes was compared with five measured junctions (Schafranek et al., 2011; Treske et al., 2015; Baniecki et al., 2017; Kim et al., 2019; Hoffmann et al., 2026), which are too few for a verdict. Two of the five are photoemission values that their authors think 0.3 and 0.4 eV too small, and two more junctions were left out since laboratories disagree. Its mean error was 0.58 eV in a value, more than the measured values' mean size of 0.34 eV, and 0.43 eV in a change between two junctions, which beats predicting no change (0.73 eV) only through one of the five. Two barriers calculated as 1.1 eV were measured as 0.16 and 0.30 eV, and one calculated as −0.54 eV as 0.15 eV. HSE06, which hadn't been chosen beforehand, did better on the same five, with 0.37 eV in a value and 0.16 eV in a change. The barrier for electrons did worse than predicting no change, with a mean error of 1.2 eV on six junctions, whose values were derived from valence offsets and gaps, or from tunnelling fits that their authors call underestimates (Kim et al., 2017 and 2019; Cho et al., 2021). Alloys and the gaps are unchecked.", "properties": {"barrier for holes": {"bar": "missed, with too few cases, an error in a change of 0.43 eV, against a bar of 0.35 and 0.73 for predicting no change, and an error in a value of 0.58 eV, against a bar of 0.17", "least_change_taken_as_resolved": "0.75 eV"}}, "failed": {"barrier for electrons": "an error in a change of 0.83 eV, against a bar of 0.13 and 0.27 for predicting no change"}}, "warnings": "An alloy is one small ordered cell, the interfaces are undoped, and the atoms don't vibrate. Whether a layer could be grown, or would relax its strain, separate or take another structure, is untested. Each bulk layer keeps a centre of inversion, so a ferroelectric is calculated unpolarised. The superlattice's free planes can polarise. In five junctions with a titanate, barring their moves in the plane changed the r²SCAN line-up by up to 0.05 eV. Relaxed in the DFT code's r²SCAN, eleven alloys' lattice constants lay from 0.1% below to 0.8% above the interpolated ones, so an alloy's strains can be out by that much. Two B cations in equal amounts are in rock-salt order, whose gap may be far from a random alloy's. The layers share an AO plane at one interface and a BO₂ plane at the other, and the barriers are the mean of the two. Those planes leave no charge even where the cations' valences differ, so any electron gas is left out.", "definitions": "The barrier for electrons is the second layer's conduction edge less the first's, and that for holes is the first's valence edge less the second's. Of the four methods, the last is the result, and the only one that the check against measurements speaks of. The substrate only sets the lattice in the plane. Strain is positive under tension, against a lattice that in an alloy is interpolated linearly between calculated ones.", "barriers_from_the_first_layer_into_the_second_eV": {"r²SCAN": {"electrons": 0.117, "holes": 0.515}, "HSE06": {"electrons": 0.571, "holes": 0.773}, "dielectric-dependent hybrid": {"electrons": 0.563, "holes": 0.805}, "that hybrid with spin–orbit coupling": {"electrons": 1.188, "holes": 0.801}}, "calculated_alignment": "straddling (type I)", "layers": [{"material": "Sr₀.₅Pb₀.₅HfO₃", "is_an_ordered_model_of_an_alloy": true, "strains_along_the_cell_vectors_in_the_plane_percent": [-1.1, -1.1], "principal_strains_in_the_plane_percent": [-1.1, -1.1], "strain_along_the_growth_percent": 0.88, "mean_bonds_A": {"Hf–O": 2.079}, "mean_B_O_B_angles_degrees": {"in the plane": 156.8, "across the plane": 160.5}, "electronic_permittivity_r2scan": 4.87, "share_of_exact_exchange": 0.205, "orbitals_of_the_edges_r2scan": {"valence": {"O 2p": 0.757, "Pb 6s": 0.235}, "conduction": {"O 2s": 0.016, "O 2p": 0.024, "Hf 5d": 0.851, "Pb 6p": 0.105}}, "gap_eV": {"r²SCAN": 3.805, "HSE06": 4.432, "dielectric-dependent hybrid": 4.804, "that hybrid with spin–orbit coupling": 4.179}, "structure_before_relaxing_A": {"symbols": ["O", "O", "O", "O", "O", "O", "O", "O", "O", "O", "O", "O", "Hf", "Hf", "Hf", "Hf", "Sr", "Pb", "Sr", "Pb"], "cell": [[5.733, 0.0, 0.0], [0.0, 5.733, 0.0], [0.0, 0.0, 8.252789]], "positions": [[1.289925, 1.576575, -0.206325], [4.156425, 1.289925, 0.206325], [1.576575, 4.443075, -0.206325], [4.443075, 4.156425, 0.206325], [0.286643, 0.0, 2.063197], [2.579857, 2.8665, 2.063197], [1.289925, 1.576575, 4.332719], [4.156425, 1.289925, 3.92007], [1.576575, 4.443075, 4.332719], [4.443075, 4.156425, 3.92007], [-0.286643, 0.0, 6.189592], [3.153143, 2.8665, 6.189592], [0.0, 0.0, 0.0], [2.8665, 2.8665, 0.0], [0.0, 0.0, 4.126394], [2.8665, 2.8665, 4.126394], [2.8665, 0.0, 2.063197], [0.0, 2.8665, 2.063197], [2.8665, 0.0, 6.189592], [0.0, 2.8665, 6.189592]]}, "structure_after_relaxing_A": {"symbols": ["O", "O", "O", "O", "O", "O", "O", "O", "O", "O", "O", "O", "Hf", "Hf", "Hf", "Hf", "Sr", "Pb", "Sr", "Pb"], "cell": [[5.733, 0.0, 0.0], [0.0, 5.733, 0.0], [0.0, 0.0, 8.269908]], "positions": [[1.230991, 1.636771, 7.960762], [4.052854, 1.188289, 0.214743], [1.680146, 4.544711, 8.055165], [4.502009, 4.096229, 0.309146], [0.347362, 0.085954, 2.067477], [2.514262, 2.894955, 2.067477], [1.230991, 1.636771, 4.444101], [4.052854, 1.188289, 3.920211], [1.680146, 4.544711, 4.349697], [4.502009, 4.096229, 3.825808], [5.385638, -0.085954, 6.202431], [3.218738, 2.838045, 6.202431], [-0.0, 0.0, -0.0], [2.8665, 2.8665, -0.0], [-0.0, 0.0, 4.134954], [2.8665, 2.8665, 4.134954], [2.892086, -0.131065, 2.067477], [-0.007689, 2.773675, 2.067477], [2.840914, 0.131065, 6.202431], [0.007689, 2.959325, 6.202431]]}}, {"material": "LaScO₃", "is_an_ordered_model_of_an_alloy": false, "strains_along_the_cell_vectors_in_the_plane_percent": [0.0, 0.0], "principal_strains_in_the_plane_percent": [0.0, 0.0], "strain_along_the_growth_percent": -0.12, "mean_bonds_A": {"Sc–O": 2.104}, "mean_B_O_B_angles_degrees": {"in the plane": 149.3, "across the plane": 147.5}, "electronic_permittivity_r2scan": 4.64, "share_of_exact_exchange": 0.216, "orbitals_of_the_edges_r2scan": {"valence": {"O 2p": 0.96, "La 5p": 0.011, "La 5d": 0.019, "La 4f": 0.006}, "conduction": {"O 2p": 0.022, "Sc 3d": 0.63, "La 5d": 0.099, "La 4f": 0.249}}, "gap_eV": {"r²SCAN": 4.437, "HSE06": 5.776, "dielectric-dependent hybrid": 6.172, "that hybrid with spin–orbit coupling": 6.168}, "structure_before_relaxing_A": {"symbols": ["O", "O", "O", "O", "O", "O", "O", "O", "O", "O", "O", "O", "Sc", "Sc", "Sc", "Sc", "La", "La", "La", "La"], "cell": [[5.733, 0.0, 0.0], [0.0, 5.733, 0.0], [0.0, 0.0, 8.107]], "positions": [[1.289925, 1.576575, -0.202692], [4.156425, 1.289925, 0.202692], [1.576575, 4.443075, -0.202692], [4.443075, 4.156425, 0.202692], [0.286626, 0.0, 2.02675], [2.579874, 2.8665, 2.02675], [1.289925, 1.576575, 4.256192], [4.156425, 1.289925, 3.850808], [1.576575, 4.443075, 4.256192], [4.443075, 4.156425, 3.850808], [-0.286626, 0.0, 6.08025], [3.153126, 2.8665, 6.08025], [0.0, 0.0, 0.0], [2.8665, 2.8665, 0.0], [0.0, 0.0, 4.0535], [2.8665, 2.8665, 4.0535], [2.8665, 0.0, 2.02675], [0.0, 2.8665, 2.02675], [2.8665, 0.0, 6.08025], [0.0, 2.8665, 6.08025]]}, "structure_after_relaxing_A": {"symbols": ["O", "O", "O", "O", "O", "O", "O", "O", "O", "O", "O", "O", "Sc", "Sc", "Sc", "Sc", "La", "La", "La", "La"], "cell": [[5.733, 0.0, 0.0], [0.0, 5.733, 0.0], [0.0, 0.0, 8.097501]], "positions": [[1.182107, 1.69116, 7.6738], [4.048607, 1.17534, 0.423701], [1.684393, 4.55766, 7.6738], [4.550893, 4.04184, 0.423701], [0.56364, 0.175148, 2.024375], [2.30286, 3.041648, 2.024375], [1.182107, 1.69116, 4.472452], [4.048607, 1.17534, 3.625049], [1.684393, 4.55766, 4.472452], [4.550893, 4.04184, 3.625049], [5.16936, -0.175148, 6.073126], [3.43014, 2.691352, 6.073126], [0.0, 0.0, -0.0], [2.8665, 2.8665, -0.0], [0.0, 0.0, 4.048751], [2.8665, 2.8665, 4.048751], [2.921745, -0.229547, 2.024375], [-0.055245, 2.636953, 2.024375], [2.811255, 0.229547, 6.073126], [0.055245, 3.096047, 6.073126]]}}], "superlattice": {"thicknesses_A": {"LaScO₃": 22.3, "Sr₀.₅Pb₀.₅HfO₃": 26.9}, "atoms_held": [1, 3, 6, 8, 11, 14, 17, 20, 23, 26, 29, 31, 34, 36, 39, 42, 45, 48, 51, 53, 56, 59, 63, 66, 70, 73, 76, 79, 82, 85, 89, 92, 95, 98, 102, 105, 108, 111, 115, 118], "structure_before_relaxing_A": {"symbols": ["O", "O", "O", "O", "O", "O", "O", "O", "O", "O", "O", "O", "O", "O", "O", "O", "O", "O", "O", "O", "O", "O", "O", "O", "O", "O", "O", "O", "O", "O", "O", "O", "O", "Sc", "Sc", "Sc", "Sc", "Sc", "Sc", "Sc", "Sc", "Sc", "Sc", "Sc", "La", "La", "La", "La", "La", "La", "La", "La", "La", "La", "La", "O", "O", "O", "O", "O", "O", "O", "O", "O", "O", "O", "O", "O", "O", "O", "O", "O", "O", "O", "O", "O", "O", "O", "O", "O", "O", "O", "O", "O", "O", "O", "O", "O", "O", "O", "O", "O", "O", "O", "Hf", "Hf", "Hf", "Hf", "Hf", "Hf", "Hf", "Hf", "Hf", "Hf", "Hf", "Hf", "Hf", "Sr", "Sr", "Sr", "Pb", "Pb", "Pb", "Sr", "Sr", "Sr", "Sr", "Pb", "Pb", "Pb"], "cell": [[5.733, 0.0, 0.0], [0.0, 5.733, 0.0], [0.0, 0.0, 49.145329]], "positions": [[1.182107, 1.69116, 48.721628], [1.182107, 1.69116, 7.6738], [1.182107, 1.69116, 15.771301], [4.048607, 1.17534, 8.521202], [4.048607, 1.17534, 16.618703], [1.684393, 4.55766, 48.721628], [1.684393, 4.55766, 7.6738], [1.684393, 4.55766, 15.771301], [4.550893, 4.04184, 8.521202], [4.550893, 4.04184, 16.618703], [0.56364, 0.175148, 2.024375], [0.56364, 0.175148, 10.121876], [0.56364, 0.175148, 18.219377], [2.30286, 3.041648, 2.024375], [2.30286, 3.041648, 10.121876], [2.30286, 3.041648, 18.219377], [1.182107, 1.69116, 4.472452], [1.182107, 1.69116, 12.569953], [1.182107, 1.69116, 20.667454], [4.048607, 1.17534, 3.625049], [4.048607, 1.17534, 11.72255], [4.048607, 1.17534, 19.820051], [1.684393, 4.55766, 4.472452], [1.684393, 4.55766, 12.569953], [1.684393, 4.55766, 20.667454], [4.550893, 4.04184, 3.625049], [4.550893, 4.04184, 11.72255], [4.550893, 4.04184, 19.820051], [5.16936, 5.557852, 6.073126], [5.16936, 5.557852, 14.170627], [3.43014, 2.691352, 6.073126], [3.43014, 2.691352, 14.170627], [3.43014, 2.691352, 22.268128], [-0.0, -0.0, -0.0], [-0.0, -0.0, 8.097501], [-0.0, -0.0, 16.195002], [2.8665, 2.8665, 8.097501], [2.8665, 2.8665, 16.195002], [-0.0, -0.0, 4.048751], [-0.0, -0.0, 12.146252], [-0.0, -0.0, 20.243753], [2.8665, 2.8665, 4.048751], [2.8665, 2.8665, 12.146252], [2.8665, 2.8665, 20.243753], [2.921745, 5.503453, 2.024375], [2.921745, 5.503453, 10.121876], [2.921745, 5.503453, 18.219377], [5.677755, 2.636953, 2.024375], [5.677755, 2.636953, 10.121876], [5.677755, 2.636953, 18.219377], [2.811255, 0.229547, 6.073126], [2.811255, 0.229547, 14.170627], [0.055245, 3.096047, 6.073126], [0.055245, 3.096047, 14.170627], [0.055245, 3.096047, 22.268128], [1.230991, 1.636771, 24.026459], [1.230991, 1.636771, 32.296367], [1.230991, 1.636771, 40.566275], [4.052854, 1.188289, 24.550348], [4.052854, 1.188289, 32.820256], [4.052854, 1.188289, 41.090164], [4.052854, 1.188289, 0.214743], [1.680146, 4.544711, 24.120862], [1.680146, 4.544711, 32.39077], [1.680146, 4.544711, 40.660678], [4.502009, 4.096229, 24.644751], [4.502009, 4.096229, 32.914659], [4.502009, 4.096229, 41.184567], [4.502009, 4.096229, 0.309146], [0.347362, 0.085954, 26.403082], [0.347362, 0.085954, 34.67299], [0.347362, 0.085954, 42.942898], [2.514262, 2.894955, 26.403082], [2.514262, 2.894955, 34.67299], [2.514262, 2.894955, 42.942898], [1.230991, 1.636771, 28.779706], [1.230991, 1.636771, 37.049614], [1.230991, 1.636771, 45.319522], [4.052854, 1.188289, 28.255816], [4.052854, 1.188289, 36.525724], [4.052854, 1.188289, 44.795632], [1.680146, 4.544711, 28.685302], [1.680146, 4.544711, 36.95521], [1.680146, 4.544711, 45.225118], [4.502009, 4.096229, 28.161413], [4.502009, 4.096229, 36.431321], [4.502009, 4.096229, 44.701229], [5.385638, 5.647046, 22.268128], [5.385638, 5.647046, 30.538036], [5.385638, 5.647046, 38.807944], [5.385638, 5.647046, 47.077852], [3.218738, 2.838045, 30.538036], [3.218738, 2.838045, 38.807944], [3.218738, 2.838045, 47.077852], [-0.0, -0.0, 24.335605], [-0.0, -0.0, 32.605513], [-0.0, -0.0, 40.875421], [2.8665, 2.8665, 24.335605], [2.8665, 2.8665, 32.605513], [2.8665, 2.8665, 40.875421], [2.8665, 2.8665, -0.0], [-0.0, -0.0, 28.470559], [-0.0, -0.0, 36.740467], [-0.0, -0.0, 45.010375], [2.8665, 2.8665, 28.470559], [2.8665, 2.8665, 36.740467], [2.8665, 2.8665, 45.010375], [2.892086, 5.601935, 26.403082], [2.892086, 5.601935, 34.67299], [2.892086, 5.601935, 42.942898], [5.725311, 2.773675, 26.403082], [5.725311, 2.773675, 34.67299], [5.725311, 2.773675, 42.942898], [2.840914, 0.131065, 22.268128], [2.840914, 0.131065, 30.538036], [2.840914, 0.131065, 38.807944], [2.840914, 0.131065, 47.077852], [0.007689, 2.959325, 30.538036], [0.007689, 2.959325, 38.807944], [0.007689, 2.959325, 47.077852]]}, "structure_after_relaxing_A": {"symbols": ["O", "O", "O", "O", "O", "O", "O", "O", "O", "O", "O", "O", "O", "O", "O", "O", "O", "O", "O", "O", "O", "O", "O", "O", "O", "O", "O", "O", "O", "O", "O", "O", "O", "Sc", "Sc", "Sc", "Sc", "Sc", "Sc", "Sc", "Sc", "Sc", "Sc", "Sc", "La", "La", "La", "La", "La", "La", "La", "La", "La", "La", "La", "O", "O", "O", "O", "O", "O", "O", "O", "O", "O", "O", "O", "O", "O", "O", "O", "O", "O", "O", "O", "O", "O", "O", "O", "O", "O", "O", "O", "O", "O", "O", "O", "O", "O", "O", "O", "O", "O", "O", "Hf", "Hf", "Hf", "Hf", "Hf", "Hf", "Hf", "Hf", "Hf", "Hf", "Hf", "Hf", "Hf", "Sr", "Sr", "Sr", "Pb", "Pb", "Pb", "Sr", "Sr", "Sr", "Sr", "Pb", "Pb", "Pb"], "cell": [[5.733, 0.0, 0.0], [0.0, 5.733, 0.0], [0.0, 0.0, 49.145329]], "positions": [[1.18609, 1.715495, 48.92338], [1.182107, 1.69116, 7.6738], [1.178515, 1.692653, 15.767964], [4.048607, 1.17534, 8.521202], [4.042006, 1.171415, 16.62043], [1.778805, 4.621833, 48.922104], [1.684393, 4.55766, 7.6738], [1.683148, 4.559244, 15.771967], [4.550893, 4.04184, 8.521202], [4.549354, 4.043518, 16.62862], [0.532364, 0.163314, 2.037764], [0.56364, 0.175148, 10.121876], [0.554274, 0.177707, 18.219405], [2.34331, 3.007817, 2.025953], [2.30286, 3.041648, 10.121876], [2.311254, 3.029348, 18.213978], [1.181382, 1.697254, 4.461559], [1.182107, 1.69116, 12.569953], [1.133759, 1.714559, 20.624788], [4.053777, 1.182517, 3.6371], [4.048607, 1.17534, 11.72255], [4.043809, 1.183346, 19.832524], [1.695638, 4.564535, 4.460538], [1.684393, 4.55766, 12.569953], [1.608826, 4.492589, 20.610989], [4.557187, 4.035978, 3.642724], [4.550893, 4.04184, 11.72255], [4.528441, 4.042697, 19.871859], [5.170521, 5.556244, 6.077143], [5.16936, 5.557852, 14.170627], [3.429969, 2.69094, 6.077503], [3.43014, 2.691352, 14.170627], [3.372869, 2.778139, 22.315029], [0.032157, -0.054067, -0.023841], [0.0, 0.0, 8.097501], [-0.003818, 0.002946, 16.197038], [2.8665, 2.8665, 8.097501], [2.866112, 2.865781, 16.197024], [-0.005554, -0.006274, 4.052154], [0.0, 0.0, 12.146252], [0.006028, 0.004208, 20.24001], [2.879125, 2.873816, 4.065162], [2.8665, 2.8665, 12.146252], [2.834567, 2.854516, 20.238231], [2.89948, 5.53745, 2.026732], [2.921745, 5.503453, 10.121876], [2.915382, 5.50527, 18.231025], [5.684676, 2.615294, 2.039133], [5.677755, 2.636953, 10.121876], [5.674942, 2.645506, 18.237116], [2.812888, 0.22914, 6.077328], [2.811255, 0.229547, 14.170627], [0.056098, 3.093945, 6.075165], [0.055245, 3.096047, 14.170627], [0.036767, 3.10821, 22.17635], [1.189006, 1.66899, 23.926742], [1.230991, 1.636771, 32.296367], [1.223757, 1.64311, 40.566044], [4.023022, 1.172575, 24.619419], [4.052854, 1.188289, 32.820256], [4.055945, 1.195801, 41.091204], [4.089516, 1.254981, 0.425938], [1.60538, 4.482927, 23.999728], [1.680146, 4.544711, 32.39077], [1.679707, 4.549443, 40.651826], [4.508609, 4.076624, 24.635549], [4.502009, 4.096229, 32.914659], [4.493672, 4.103468, 41.178826], [4.496182, 4.095985, 0.459418], [0.378393, 0.017688, 26.397407], [0.347362, 0.085954, 34.67299], [0.355176, 0.119169, 42.937816], [2.501964, 2.93292, 26.398414], [2.514262, 2.894955, 34.67299], [2.498812, 2.898524, 42.934213], [1.247477, 1.623418, 28.780349], [1.230991, 1.636771, 37.049614], [1.242715, 1.632607, 45.280895], [4.06232, 1.194384, 28.243198], [4.052854, 1.188289, 36.525724], [4.085726, 1.228573, 44.733151], [1.674697, 4.535268, 28.70801], [1.680146, 4.544711, 36.95521], [1.682764, 4.549488, 45.220736], [4.498603, 4.103018, 28.151869], [4.502009, 4.096229, 36.431321], [4.461738, 4.136118, 44.708455], [5.289886, 5.566988, 22.321688], [5.382713, 5.636128, 30.534892], [5.385638, 5.647046, 38.807944], [5.374283, 5.892902, 47.064012], [3.226962, 2.837965, 30.536293], [3.218738, 2.838045, 38.807944], [3.189383, 2.763055, 47.077649], [-0.021166, 0.040601, 24.327936], [0.0, 0.0, 32.605513], [-0.001673, -0.008982, 40.874961], [2.869569, 2.863598, 24.317503], [2.8665, 2.8665, 32.605513], [2.865314, 2.869747, 40.873425], [2.852853, 2.882234, -0.028353], [0.007057, 0.010598, 28.466264], [0.0, 0.0, 36.740467], [-0.001879, -0.037951, 45.012918], [2.861068, 2.864976, 28.467624], [2.8665, 2.8665, 36.740467], [2.870284, 2.865934, 44.989537], [2.897217, 5.587551, 26.43071], [2.892086, 5.601935, 34.67299], [2.891425, 5.601264, 42.936218], [5.703121, 2.851863, 26.401972], [5.725311, 2.773675, 34.67299], [5.725082, 2.704304, 42.944776], [2.818621, 0.176793, 22.213109], [2.842327, 0.134085, 30.543594], [2.840914, 0.131065, 38.807944], [2.845936, 0.113548, 47.041209], [0.006525, 2.976265, 30.542912], [0.007689, 2.959325, 38.807944], [0.021761, 2.679589, 47.082132]]}}, "run_times": ["r²SCAN relaxation of a strained layer in the DFT code, 4 runs (20 atoms): 45 to 109 s each on 16 vCPUs (Intel Xeon).", "r²SCAN bands and permittivity of a strained layer in the DFT code, 2 runs (20 atoms): 61 to 98 s each on 16 vCPUs (AMD EPYC).", "r²SCAN, HSE06, dielectric-dependent hybrid and spin–orbit levels of a strained layer in the DFT code, 2 runs (20 atoms): 133 to 348 s each on 16 vCPUs (AMD EPYC, Intel Xeon).", "r²SCAN relaxation of the superlattice (120 atoms): 358 s on 16 vCPUs (AMD EPYC)."]}